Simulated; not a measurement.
{"formula": "BaAu2(SO4)4", "space_group": "C2/m", "property": "band gap", "method": {"name": "HSE06, without phonons or spin–orbit coupling, but for the values that name the coupling", "program": "dft", "known_error": "In our one test on a compound with trivalent Cu, Ag or Au, the mixed-valent AgO, HSE06's gap was a few tenths of an eV narrower than the measured one, though it often overstates other metals' gaps between d levels."}, "notes": ["If this gap lies between the filled and the empty d levels of Au, excitations within that shell can absorb light far below it.", "HSE06's band edges were sought on its k-mesh, at points where the ground state's bands lie at or near their edges, and where its own levels pointed to a narrower gap. So a place that symmetry doesn't fix is usually taken from those bands, and is only rough.", "The change that spin–orbit coupling makes to the gap is from HSE06 made self-consistent with it.", "Coordinates of k are in the reciprocal axes of the conventional cell."], "values": {"band_gap_eV": 3.58, "gap_type": "indirect, but nearly direct", "valence_top_at": "zone-boundary point k = (0, 0, 0.5)", "conduction_bottom_at": "zone-boundary point k = (0, 1, 0)", "least_direct_gap_eV": 3.59, "least_direct_gap_at": "near k = (0.14, 0, −0.42)", "band_gap_with_spin_orbit_eV": 3.65, "least_direct_gap_with_spin_orbit_eV": 3.67}, "structure": {"cell": {"a": 9.74, "b": 9.14, "c": 9.209, "beta": 112.21}, "sites": [["Ba", "2a", 0, 0, 0], ["Au", "2c", 0, 0, 0.5], ["Au", "2d", 0, 0.5, 0.5], ["S", "8j", 0.1579, 0.2494, 0.7262], ["O", "8j", 0.0208, 0.3483, 0.6634], ["O", "8j", 0.1369, 0.1637, 0.8474], ["O", "8j", 0.1583, 0.1515, 0.5909], ["O", "8j", 0.2077, 0.1662, 0.23]], "relaxed_in": "r²SCAN", "starting_structure": "a calculated one from the Materials Project"}, "ground_state": {"method": "r²SCAN", "program": "dft", "energy_above_hull_meV_per_atom": 0, "band_gap_eV": 2.29, "band_gap_with_spin_orbit_eV": 2.34, "magnetic_order": "none"}, "notes_on_the_results": {"notes": ["In hindsight, the test on AgO probably shows no error of HSE06's."]}, "run_times": {"this_property": ["HSE06 single point with band energies, 2 runs (23 atoms): 23 s (12 k-points, bands at 2 k-points) and 47 s (45 k-points, bands at 4 k-points) on 16 vCPUs (AMD EPYC).", "HSE06+SOC single point with band energies (23 atoms, 12 k-points, bands at 2 k-points): 1.7 min on 32 vCPUs (AMD EPYC).", "Together these used 74 vCPU-minutes."]}}